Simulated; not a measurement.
{"film": "amorphous In–Zn oxide (In:Zn = 1:5)", "defect": "one added H", "method": "Plane-wave PAW DFT in VASP 6.6.1, with the potentials In_d, Ga_d_GW, Zn, O and H, at 450 eV, in a periodic amorphous cell of about 72 metal atoms, made self-consistent at the one k-point (¼, ¼, ¼). Each run begins with a rough one in PBEsol, which in a charged cell gives a BRMIX warning, as it starts from neutral atoms. Every run is a single point at a structure that r²SCAN relaxed in our DFT code, in a cell that a learned potential had quenched. A defect's structure is a minimum from a search about one site. It needn't be the lowest there, nor its charge the stable one. The cell has one defect for about 100 O, and a uniform background cancels any charge. Its O are matched to the perfect film's by the least movement, which also names any vacant site, and a distance from the defect is from the nearest of that site and its H. r²SCAN and LAK are meta-GGAs, and HSE06 is a screened hybrid. A shift is a core electron's binding energy, as XPS sees it, less its element's mean in the perfect cell. An initial-state shift has no hole, and is that of the depth of r²SCAN's 1s level, for the metals too. A shift with the hole comes from the cost in total energy of taking an electron from one atom's O 1s, In 3d, Ga 2p or Zn 2p shell and out of the cell, while the valence electrons relax, without spin, and the atoms and the other core electrons are held. That cost less the 1s level's depth is set against its mean over eight O, or two atoms of that metal, drawn at random from the perfect cell, and the difference is added to the initial-state shift. A defect's cell is aligned with the perfect one on the levels of the half of the atoms that lie furthest from the defect. The atoms described are any hydroxyl's O, the nearest metal to any H on metal and, where electrons are trapped, the nearby metal or pair of metals whose spheres gain most s electrons in r²SCAN. Beside an H, those must also match the metals that hold the electrons in our DFT code. If that leaves no O or no metal, the most changed one is added, which is that within 4 Å whose 1s level the defect moves most, up or down. In, Ga and Zn count as bonded to O within 2.65, 2.35 and 2.5 Å, and to H within 2.45, 2.2 and 2.25, and H to O within 1.3.", "film's_making": "The film is modelled by 6 cubic, periodic and stoichiometric cells of 150 atoms, with no surface and no hydrogen of their own. A learned potential cooled each from a melt, at 30 K/ps from 1,900 to 700 K, at no pressure. Most compositions were cooled more slowly, but those like this one then tend to crystallise. 2 more of this film's cells were dropped for beginning to crystallise. r²SCAN relaxed the cells to zero pressure, though a cube keeps a shear stress of about 1 GPa, and aged them: it put a vacancy (neutral, and +2) or a proton at each O, or a hydride beside each metal atom, relaxed, undid that and relaxed again, and kept any form that was over 0.04 eV lower with no O–O or metal–metal bond. A wider search can still find lower ones. A sputtered or ALD film isn't made so, and its structure may differ.", "known_errors": "An initial-state shift can have the wrong sign beside a defect: in our first 450 or so defects, r²SCAN's hole added 0.4 to 1.0 eV at a hydroxyl, and took 0.3 to 1.0 eV from a metal with trapped electrons, 0.2 ± 0.1 from a hydride's metal and 0.1 ± 0.2 from an O beside a vacancy. Beside a charged defect that was alone, with no free carriers, the shifts would be roughly 0.2 eV higher for each positive charge and lower for each negative one, which can be 100% of them, and that isn't added. The few drawn atoms leave the zero of the shifts with a hole unsure by about 0.04 eV, or 8% of a shift of 0.5 eV. In five defects' cells, a cutoff of 600 eV or four k-points moved r²SCAN's shifts by at most 0.01 eV, or 2% of their mean size. Between gases, such shifts were within about 5% of those of PySCF with all electrons, though each metal had only two or three gases. No larger cell was tried, and no second code has repeated a film.", "lab_check": "Against hydroxyls' measured O 1s shifts in eight crystalline hydroxides and oxyhydroxides, r²SCAN's were 14% (0.16 eV) off on average, mostly too small, which passes our bar of 25%. LAK's and HSE06's were 12% off. In amorphous InGaZnO₄, ZnGa₂O₄ and ZnAl₂O₄, seven separations of O 1s from a metal's line, less the same in that metal's own oxide, were 92% (0.23 eV) off in r²SCAN, which misses that bar, though the sources themselves scatter by 0.1 to 0.3 eV. The shifts of metal–metal bonds in GaSe and InSe had the right sign and were 33% too small, but are too few for a test. No shift at a vacancy or a hydride was checked.", "series": "XPS shifts: added H atoms in amorphous In–Zn oxide (In:Zn = 1:5)", "cell": {"name": "cell 4, site 115", "atoms_with_no_defect": "In12 Zn60 O78", "side_Å": 12.29, "film's_density_g/cm³": 5.92}, "charge": "+1", "hydrogen_is": "a hydroxyl", "atoms_within_4_Å_of_the_defect_or_described_below,_by_their_numbers_in_this_cell,_xyz_in_Å": "H 150: 0.00 0.00 0.00; O 114: 0.19 -0.96 -0.10; O 104: 0.71 1.77 0.64; O 80: -0.90 0.73 -1.86; In 5: 0.12 -1.12 -2.23; Zn 68: 1.74 -1.37 1.17; Zn 18: -0.88 -2.25 1.07; Zn 54: -0.09 2.52 -1.15; Zn 56: 0.39 1.28 2.49; Zn 53: 2.53 1.39 -0.03; O 120: 1.25 -0.57 2.89; O 115: 3.17 -0.40 0.39; Zn 14: -2.71 1.43 -1.00; O 117: -1.67 -1.28 2.49; O 98: 0.93 -3.13 1.35; O 135: 2.66 1.62 -1.94; O 96: -1.77 3.21 -0.34; O 103: -1.90 -3.22 -0.25; O 72: 2.13 -1.78 -2.59; O 141: -1.46 1.84 3.00; O 77: -3.41 1.51 1.02; Zn 40: -2.06 2.99 1.52", "about_this_form": ["The film doesn't go back once this defect is undone, so its changes include a lasting rearrangement."], "atoms": [{"line": "O 1s of atom 114", "is": "a hydroxyl's O", "neighbours_(and_how_many_O_each_metal_has)": "Zn at 2.04 Å (4 O), Zn at 2.05 Å (4 O), In at 2.14 Å (5 O); H at 0.979 Å", "from_the_defect_Å": 0.98, "in_the_perfect_film": "Zn at 2.02 Å (4 O), Zn at 2.03 Å (4 O), In at 2.10 Å (5 O), In at 2.23 Å (5 O)", "moved_from_there_Å": 1.3, "initial-state_shift_in_r²SCAN_eV": 1.03, "of_which_the_change_from_the_perfect_film_eV": 0.9, "shift_with_the_hole_eV": {"r²SCAN": 1.79, "LAK": 1.95, "HSE06": 1.86}}, {"line": "Zn 2p of atom 56", "is": "the most changed metal within 4 Å", "neighbours": "O at 1.94, 1.96, 1.99 and 2.07 Å; nearest metal Zn at 2.76 Å", "from_the_defect_Å": 2.83, "in_the_perfect_film": "O at 1.95, 2.07, 2.08, 2.09 and 2.23 Å; nearest metal Zn at 2.74 Å", "moved_from_there_Å": 0.25, "initial-state_shift_in_r²SCAN_eV": 0.05, "of_which_the_change_from_the_perfect_film_eV": 0.56, "shift_with_the_hole_eV": {"r²SCAN": 0.03, "LAK": 0.03, "HSE06": 0.04}}], "other_atoms_within_4_Å": {"columns": "the atom (and its neighbours), its distance from the defect in Å, its initial-state shift in r²SCAN, and the change in that from the perfect film, in eV", "rows": ["O 104 (Zn4) 2.01 -0.17 0.25", "O 80 (InZn3) 2.20 -0.20 -0.07", "In 5 (5 O) 2.50 0.35 0.32", "Zn 68 (4 O) 2.50 0.29 -0.05", "Zn 18 (4 O) 2.64 0.25 0.17", "Zn 54 (5 O) 2.77 -0.40 0.10", "Zn 53 (4 O) 2.89 -0.28 0.07", "O 120 (InZn3) 3.20 0.26 0.68", "O 115 (Zn4) 3.22 0.26 0.09", "Zn 14 (5 O) 3.22 -0.06 -0.12", "O 117 (InZn3) 3.25 0.02 0.34", "O 98 (Zn4) 3.53 0.26 0.89", "O 135 (Zn3) 3.67 -0.18 0.30", "O 96 (Zn4) 3.68 -0.50 -0.01", "O 103 (InZn3, was Zn4) 3.75 0.49 0.15", "O 72 (In2Zn2) 3.80 0.25 0.13", "O 141 (InZn3) 3.81 0.03 0.25", "O 77 (InZn3) 3.87 0.09 0.07", "Zn 40 (4 O) 3.94 0.12 -0.09"]}, "initial-state_shifts_in_r²SCAN_of_the_cell's_77_O_other_than_a_hydroxyl's": {"mean_change_from_the_perfect_film_of_the_12_within_4_Å_eV": 0.26, "greatest_eV": {"here": 0.71, "at_the_same_sites_in_the_perfect_film": 0.67}, "number_over_+0.8_eV": {"here": 0, "at_the_same_sites_in_the_perfect_film": 0}}, "rough_addition_to_the_shifts_beside_the_defect_if_it_were_alone,_with_no_background_or_free_carriers,_as_a_point_charge_in_the_film's_calculated_static_permittivity_eV": 0.22, "mean_seconds_for_one_hole_on_16_vCPUs,_with_the_last_two_starting_from_r²SCAN's_orbitals": {"the start in PBEsol": 109, "r²SCAN": 160, "LAK": 192, "HSE06": 1297}, "run_times": ["r²SCAN ground state, with core levels and field gradients, in VASP, 2 runs (150 to 151 atoms): 316 to 481 s each on 16 vCPUs (AMD EPYC).", "single points with a core hole in r²SCAN, then LAK, then HSE06, in VASP, 2 runs (151 atoms): 1,317 to 2,203 s each on 16 vCPUs (AMD EPYC, Intel Xeon).", "LAK ground state, with core levels and field gradients, in VASP (151 atoms): 589 s on 16 vCPUs (AMD EPYC).", "HSE06 ground state, with core levels and field gradients, in VASP (151 atoms): 1,881 s on 16 vCPUs (Intel Xeon)."]}